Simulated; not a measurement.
{"series": "Ions by the loss of X from Pd(allyl)X, in the gas", "what_changes": "the ligand X", "about": "These values are gathered from the members' own records, and the series may have further members that aren't given here. A pair of members is compared in the methods that have both. The methods disagree on it if two put it in opposite orders, each by more than any stated margin, and it's otherwise too close to tell if one is within that margin. Signs are counted likewise. A percentage is null where the mean size is within the margin. Agreement between methods doesn't show that they're right.", "quantities": [{"quantity": "the threshold at 0 K of dissociative attachment, with the electron on what is lost, in eV", "methods_and_checks": ["A threshold is the least energy that an electron has to bring for the parts at rest, with no barrier or resonance calculated, and a negative one means that the step gives out energy. Single points in PySCF, in a triple-zeta basis with diffuse functions (quadruple zeta for CCSD(T)), on ωB97X-D3(BJ) structures, with a shared spin–orbit shift and, unless the value is vertical, zero-point energy. A member may never have been made. Each ion has the lowest form that any start reached. Other isomers weren't searched for, and may lie lower. Thresholds of attachment aren't checked against measurements."], "members": [{"member": "e⁻ + PdCp(allyl) → Pd(allyl) + Cp⁻ (X = Cp)", "note": "ωB97M-V is 0.45 eV from CCSD(T) for this value, so the main value is unsure.", "ωB97M-V": 1.26, "PBE0-D3(BJ)": 1.38, "r²SCAN-D4": 1.56, "B2GP-PLYP-D3(BJ)": 1.63, "CCSD(T)": 1.71}, {"member": "e⁻ + Pd(MeCp)(allyl) → Pd(allyl) + MeCp⁻ (X = MeCp, methylcyclopentadienyl)", "ωB97M-V": 1.38, "PBE0-D3(BJ)": 1.49, "r²SCAN-D4": 1.67, "B2GP-PLYP-D3(BJ)": 1.77}, {"member": "e⁻ + Pd(allyl)2 → Pd(allyl) + allyl⁻ (X = allyl, allyl)", "note": "ωB97M-V is 0.40 eV from CCSD(T) for this value, so the main value is unsure.", "ωB97M-V": 2.38, "PBE0-D3(BJ)": 2.52, "r²SCAN-D4": 2.66, "B2GP-PLYP-D3(BJ)": 2.73, "CCSD(T)": 2.79}, {"member": "e⁻ + Pd(allyl)H → Pd(allyl) + H⁻ (X = H)", "ωB97M-V": 1.91, "PBE0-D3(BJ)": 2.07, "r²SCAN-D4": 2.18, "B2GP-PLYP-D3(BJ)": 2.23, "CCSD(T)": 2.16}, {"member": "e⁻ + Pd(allyl)F → Pd(allyl) + F⁻ (X = F)", "ωB97M-V": 0.98, "PBE0-D3(BJ)": 1.11, "r²SCAN-D4": 1.4, "B2GP-PLYP-D3(BJ)": 1.16, "CCSD(T)": 1.29}, {"member": "e⁻ + Pd(allyl)(NH2) → Pd(allyl) + NH2⁻ (X = NH2, amido)", "ωB97M-V": 2.06, "PBE0-D3(BJ)": 2.3, "r²SCAN-D4": 2.51, "B2GP-PLYP-D3(BJ)": 2.4, "CCSD(T)": 2.41}, {"member": "e⁻ + Pd(allyl)(OH) → Pd(allyl) + OH⁻ (X = OH, hydroxo)", "ωB97M-V": 1.52, "PBE0-D3(BJ)": 1.72, "r²SCAN-D4": 1.97, "B2GP-PLYP-D3(BJ)": 1.78, "CCSD(T)": 1.84}], "agreement": {"margin": 0.05, "all methods": {"on_each_member's_sign": {"agree": 7, "disagree": 0}, "on_each_pair's_order": {"agree": 20, "disagree": 0, "too_close_to_tell": 1}}, "PBE0-D3(BJ) against ωB97M-V": {"on_each_member's_sign": {"agree": 7, "disagree": 0}, "on_each_pair's_order": {"agree": 21, "disagree": 0}, "mean_difference": 0.157, "mean_absolute_difference_as_percent_of_the_mean_size": 9.6, "mean_absolute_difference_in_changes_between_members_as_percent_of_their_mean_size": 9.2}, "r²SCAN-D4 against ωB97M-V": {"on_each_member's_sign": {"agree": 7, "disagree": 0}, "on_each_pair's_order": {"agree": 21, "disagree": 0}, "mean_difference": 0.351, "mean_absolute_difference_as_percent_of_the_mean_size": 21.4, "mean_absolute_difference_in_changes_between_members_as_percent_of_their_mean_size": 16.0}, "B2GP-PLYP-D3(BJ) against ωB97M-V": {"on_each_member's_sign": {"agree": 7, "disagree": 0}, "on_each_pair's_order": {"agree": 20, "disagree": 0, "too_close_to_tell": 1}, "mean_difference": 0.316, "mean_absolute_difference_as_percent_of_the_mean_size": 19.2, "mean_absolute_difference_in_changes_between_members_as_percent_of_their_mean_size": 13.9}, "CCSD(T) against ωB97M-V": {"on_each_member's_sign": {"agree": 6, "disagree": 0}, "on_each_pair's_order": {"agree": 15, "disagree": 0}, "mean_difference": 0.348, "mean_absolute_difference_as_percent_of_the_mean_size": 20.7, "mean_absolute_difference_in_changes_between_members_as_percent_of_their_mean_size": 13.6}}}, {"quantity": "the threshold at 0 K of dissociative ionisation, in eV", "methods_and_checks": ["A threshold is the least energy that an electron has to bring for the parts at rest, with no barrier or resonance calculated, and a negative one means that the step gives out energy. Single points in PySCF, in a triple-zeta basis with diffuse functions (quadruple zeta for CCSD(T)), on ωB97X-D3(BJ) structures, with a shared spin–orbit shift and, unless the value is vertical, zero-point energy. A member may never have been made. Each ion has the lowest form that any start reached. Other isomers weren't searched for, and may lie lower. The check that follows covers only the members that are marked as within it. On 16 measured thresholds of dissociative ionisation (of halomethanes, three hydrides and three carbonyls), ωB97M-V is off by a mean of 0.25 eV (2.1%), which passes the limit of 3% that was set beforehand, as do its trends."], "members": [{"member": "e⁻ + PdCp(allyl) → Pd(allyl)⁺ + Cp + 2 e⁻ (X = Cp)", "note": "ωB97M-V is 0.39 eV from CCSD(T) for this value, so the main value is unsure.", "ωB97M-V": 9.37, "PBE0-D3(BJ)": 9.46, "r²SCAN-D4": 9.6, "B2GP-PLYP-D3(BJ)": 9.69, "CCSD(T)": 9.76}, {"member": "e⁻ + Pd(MeCp)(allyl) → Pd(allyl)⁺ + MeCp + 2 e⁻ (X = MeCp, methylcyclopentadienyl)", "ωB97M-V": 9.31, "PBE0-D3(BJ)": 9.39, "r²SCAN-D4": 9.52, "B2GP-PLYP-D3(BJ)": 9.65}, {"member": "e⁻ + Pd(allyl)2 → Pd(allyl)⁺ + allyl + 2 e⁻ (X = allyl, allyl)", "ωB97M-V": 9.2, "PBE0-D3(BJ)": 9.27, "r²SCAN-D4": 9.35, "B2GP-PLYP-D3(BJ)": 9.42, "CCSD(T)": 9.5}, {"member": "e⁻ + Pd(allyl)H → Pd(allyl)⁺ + H + 2 e⁻ (X = H)", "ωB97M-V": 9.0, "PBE0-D3(BJ)": 9.01, "r²SCAN-D4": 9.22, "B2GP-PLYP-D3(BJ)": 8.97, "CCSD(T)": 9.12}, {"member": "e⁻ + Pd(allyl)F → Pd(allyl)⁺ + F + 2 e⁻ (X = F)", "ωB97M-V": 10.65, "PBE0-D3(BJ)": 10.68, "r²SCAN-D4": 11.04, "B2GP-PLYP-D3(BJ)": 10.74, "CCSD(T)": 10.87}, {"member": "e⁻ + Pd(allyl)(NH2) → Pd(allyl)⁺ + NH2 + 2 e⁻ (X = NH2, amido)", "ωB97M-V": 9.06, "PBE0-D3(BJ)": 9.2, "r²SCAN-D4": 9.4, "B2GP-PLYP-D3(BJ)": 9.27, "CCSD(T)": 9.36}, {"member": "e⁻ + Pd(allyl)(OH) → Pd(allyl)⁺ + OH + 2 e⁻ (X = OH, hydroxo)", "ωB97M-V": 9.56, "PBE0-D3(BJ)": 9.65, "r²SCAN-D4": 9.94, "B2GP-PLYP-D3(BJ)": 9.74, "CCSD(T)": 9.86}], "agreement": {"margin": 0.05, "all methods": {"on_each_member's_sign": {"agree": 7, "disagree": 0}, "on_each_pair's_order": {"agree": 18, "disagree": 0, "too_close_to_tell": 3}}, "PBE0-D3(BJ) against ωB97M-V": {"on_each_member's_sign": {"agree": 7, "disagree": 0}, "on_each_pair's_order": {"agree": 21, "disagree": 0}, "mean_difference": 0.0729, "mean_absolute_difference_as_percent_of_the_mean_size": 0.8, "mean_absolute_difference_in_changes_between_members_as_percent_of_their_mean_size": 8.7}, "r²SCAN-D4 against ωB97M-V": {"on_each_member's_sign": {"agree": 7, "disagree": 0}, "on_each_pair's_order": {"agree": 20, "disagree": 0, "too_close_to_tell": 1}, "mean_difference": 0.274, "mean_absolute_difference_as_percent_of_the_mean_size": 2.9, "mean_absolute_difference_in_changes_between_members_as_percent_of_their_mean_size": 19.3}, "B2GP-PLYP-D3(BJ) against ωB97M-V": {"on_each_member's_sign": {"agree": 7, "disagree": 0}, "on_each_pair's_order": {"agree": 19, "disagree": 0, "too_close_to_tell": 2}, "mean_difference": 0.19, "mean_absolute_difference_as_percent_of_the_mean_size": 2.1, "mean_absolute_difference_in_changes_between_members_as_percent_of_their_mean_size": 26.3}, "CCSD(T) against ωB97M-V": {"on_each_member's_sign": {"agree": 6, "disagree": 0}, "on_each_pair's_order": {"agree": 15, "disagree": 0}, "mean_difference": 0.272, "mean_absolute_difference_as_percent_of_the_mean_size": 2.9, "mean_absolute_difference_in_changes_between_members_as_percent_of_their_mean_size": 16.0}}}, {"quantity": "the threshold at 0 K of dissociative attachment, with the electron on what remains, in eV", "methods_and_checks": ["A threshold is the least energy that an electron has to bring for the parts at rest, with no barrier or resonance calculated, and a negative one means that the step gives out energy. Single points in PySCF, in a triple-zeta basis with diffuse functions (quadruple zeta for CCSD(T)), on ωB97X-D3(BJ) structures, with a shared spin–orbit shift and, unless the value is vertical, zero-point energy. A member may never have been made. Each ion has the lowest form that any start reached. Other isomers weren't searched for, and may lie lower. Thresholds of attachment aren't checked against measurements."], "members": [{"member": "e⁻ + PdCp(allyl) → Pd(allyl)⁻ (rearranged) + Cp (X = Cp)", "note": "Pd(allyl)⁻ has 1 stretched or broken Pd–C bond (3.87 Å). So this value isn't comparable with an intact ion's.", "ωB97M-V": 2.25, "PBE0-D3(BJ)": 2.2, "r²SCAN-D4": 2.26, "B2GP-PLYP-D3(BJ)": 2.41, "CCSD(T)": 2.44}, {"member": "e⁻ + Pd(MeCp)(allyl) → Pd(allyl)⁻ (rearranged) + MeCp (X = MeCp, methylcyclopentadienyl)", "note": "Pd(allyl)⁻ has 1 stretched or broken Pd–C bond (3.87 Å). So this value isn't comparable with an intact ion's.", "ωB97M-V": 2.18, "PBE0-D3(BJ)": 2.13, "r²SCAN-D4": 2.18, "B2GP-PLYP-D3(BJ)": 2.37}, {"member": "e⁻ + Pd(allyl)2 → Pd(allyl)⁻ (rearranged) + allyl (X = allyl, allyl)", "note": "Pd(allyl)⁻ has 1 stretched or broken Pd–C bond (3.87 Å). So this value isn't comparable with an intact ion's.", "ωB97M-V": 2.07, "PBE0-D3(BJ)": 2.01, "r²SCAN-D4": 2.01, "B2GP-PLYP-D3(BJ)": 2.14, "CCSD(T)": 2.17}, {"member": "e⁻ + Pd(allyl)H → Pd(allyl)⁻ (rearranged) + H (X = H)", "note": "Pd(allyl)⁻ has 1 stretched or broken Pd–C bond (3.87 Å). So this value isn't comparable with an intact ion's.", "ωB97M-V": 1.88, "PBE0-D3(BJ)": 1.75, "r²SCAN-D4": 1.88, "B2GP-PLYP-D3(BJ)": 1.69, "CCSD(T)": 1.79}, {"member": "e⁻ + Pd(allyl)F → Pd(allyl)⁻ (rearranged) + F (X = F)", "note": "Pd(allyl)⁻ has 1 stretched or broken Pd–C bond (3.87 Å). So this value isn't comparable with an intact ion's.", "ωB97M-V": 3.52, "PBE0-D3(BJ)": 3.42, "r²SCAN-D4": 3.7, "B2GP-PLYP-D3(BJ)": 3.46, "CCSD(T)": 3.54}, {"member": "e⁻ + Pd(allyl)(NH2) → Pd(allyl)⁻ (rearranged) + NH2 (X = NH2, amido)", "note": "Pd(allyl)⁻ has 1 stretched or broken Pd–C bond (3.87 Å). So this value isn't comparable with an intact ion's.", "ωB97M-V": 1.94, "PBE0-D3(BJ)": 1.94, "r²SCAN-D4": 2.06, "B2GP-PLYP-D3(BJ)": 1.99, "CCSD(T)": 2.04}, {"member": "e⁻ + Pd(allyl)(OH) → Pd(allyl)⁻ (rearranged) + OH (X = OH, hydroxo)", "note": "Pd(allyl)⁻ has 1 stretched or broken Pd–C bond (3.87 Å). So this value isn't comparable with an intact ion's.", "ωB97M-V": 2.43, "PBE0-D3(BJ)": 2.39, "r²SCAN-D4": 2.6, "B2GP-PLYP-D3(BJ)": 2.46, "CCSD(T)": 2.53}], "agreement": {"margin": 0.05, "all methods": {"on_each_member's_sign": {"agree": 7, "disagree": 0}, "on_each_pair's_order": {"agree": 18, "disagree": 0, "too_close_to_tell": 3}}, "PBE0-D3(BJ) against ωB97M-V": {"on_each_member's_sign": {"agree": 7, "disagree": 0}, "on_each_pair's_order": {"agree": 21, "disagree": 0}, "mean_difference": -0.0614, "mean_absolute_difference_as_percent_of_the_mean_size": 2.6, "mean_absolute_difference_in_changes_between_members_as_percent_of_their_mean_size": 8.6}, "r²SCAN-D4 against ωB97M-V": {"on_each_member's_sign": {"agree": 7, "disagree": 0}, "on_each_pair's_order": {"agree": 20, "disagree": 0, "too_close_to_tell": 1}, "mean_difference": 0.06, "mean_absolute_difference_as_percent_of_the_mean_size": 3.3, "mean_absolute_difference_in_changes_between_members_as_percent_of_their_mean_size": 19.4}, "B2GP-PLYP-D3(BJ) against ωB97M-V": {"on_each_member's_sign": {"agree": 7, "disagree": 0}, "on_each_pair's_order": {"agree": 19, "disagree": 0, "too_close_to_tell": 2}, "mean_difference": 0.0357, "mean_absolute_difference_as_percent_of_the_mean_size": 4.6, "mean_absolute_difference_in_changes_between_members_as_percent_of_their_mean_size": 26.6}, "CCSD(T) against ωB97M-V": {"on_each_member's_sign": {"agree": 6, "disagree": 0}, "on_each_pair's_order": {"agree": 15, "disagree": 0}, "mean_difference": 0.07, "mean_absolute_difference_as_percent_of_the_mean_size": 4.3, "mean_absolute_difference_in_changes_between_members_as_percent_of_their_mean_size": 16.6}}}]}